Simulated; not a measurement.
{"formula": "Ba2YMnS5", "space_group": "Cmc2_1", "property": "orbital make-up of the electronic states", "method": {"name": "r²SCAN+rVV10, with Löwdin's projections of the states", "program": "our DFT code", "known_error": "In our tests on 61 crystals, our DFT code and VASP agreed within 0.05 eV on a centre and 1 point on a share nine times in ten, but another choice of orbitals often changes a share by 10 to 60% of itself, and typically moves a centre by 0.1 eV, or by 0.3 for an early metal's d and 0.7 for a metal's p."}, "notes": ["Our DFT code projects the states on free atoms' orbitals, made orthogonal by Löwdin's method, and our own script averages over energy, so counts and shares are approximate.", "A shell's centre is the mean energy of the middle 80% of its filled states, over all its element's atoms, and its marks are the means around their 10% and 90% points. Its count includes its share of the bonds, so a formally empty shell has one too.", "Energies are from the valence-band top, and states are counted down to −12 eV, or −17 for Ba 5p, Y 4d and S 3p. A shell may have gaps between its marks, so its centre is a mean and needn't be a level. Weight in a distant band can pull a mark far out, and the centre too.", "The shares of the highest filled and the lowest empty state are means over any states that are degenerate with them. Those within 0.3 eV can differ, since a flatter band nearby can outweigh that state.", "The rest of the states lies in shells that aren't named, such as most elements' outer s, or in no orbital, as between the atoms. Most metals' empty p shells aren't projected on, so their neighbours' counts and shares take in part of that weight.", "The empty d shell of Ba is projected on for the shares, and not for the counts.", "The d shells of Ba and Y are wide enough to take in part of the neighbours' states, so their weight in the filled states can be too high.", "These states are calculated without spin–orbit coupling, which would split Ba 5p.", "The remaining notes are on the crystal's structure and ground state.", "r²SCAN+rVV10 can choose the wrong magnetic order, or give one to a crystal that really has none."], "caution": "The crystal's structure or ground state is in some doubt; see the notes after the results.", "values": {"filled_shells": {"Ba 5p": {"electrons_per_atom": 6.0, "centre_eV": -11.96, "lower_mark_eV": -12.9, "upper_mark_eV": -10.8}, "Y 4d": {"electrons_per_atom": 1.8, "centre_eV": null, "lower_mark_eV": null, "upper_mark_eV": -1.2}, "Mn 3d": {"electrons_per_atom": 5.4, "centre_eV": -2.75, "lower_mark_eV": -4.0, "upper_mark_eV": -0.6}, "S 3p": {"electrons_per_atom": 5.0, "centre_eV": -2.01, "lower_mark_eV": -3.7, "upper_mark_eV": -0.8}}, "shares_within_0.3_eV_of_the_valence_band_top_percent": {"S 3p": 62, "Mn 3d": 30, "Ba 5d": 3, "Y 4d": 1, "the rest": 4}, "shares_within_0.3_eV_of_the_conduction_band_bottom_percent": {"S 3p": 61, "Mn 3d": 31, "Y 4d": 2, "Ba 5d": 2, "the rest": 4}, "shares_of_the_highest_filled_state_percent": {"S 3p": 64, "Mn 3d": 29, "Ba 5d": 2, "Y 4d": 1, "the rest": 4}, "shares_of_the_lowest_empty_state_percent": {"S 3p": 62, "Mn 3d": 29, "Ba 5d": 3, "Y 4d": 1, "the rest": 5}}, "structure": {"cell": {"a": 4.165, "b": 17.641, "c": 12.661}, "sites": [["Ba", "4a", 0, 0.1226, 0], ["Ba", "4a", 0, 0.1282, 0.3543], ["Y", "4a", 0, 0.1974, 0.6644], ["Mn", "4a", 0, 0.4459, 0.2566], ["S", "4a", 0, 0.0326, 0.6814], ["S", "4a", 0, 0.3078, 0.0262], ["S", "4a", 0, 0.3172, 0.3136], ["S", "4a", 0, 0.3448, 0.6761], ["S", "4a", 0, 0.5005, 0.4137]], "relaxed_in": "r²SCAN+rVV10", "starting_structure": "a calculated one from the Alexandria database"}, "ground_state": {"method": "r²SCAN+rVV10", "program": "our DFT code", "energy_above_hull_meV_per_atom": 57, "magnetic_order": "antiferromagnetic"}, "notes_on_the_results": {"notes": ["Part of Y 4d lies far down, among the s bands, which pull its lower mark down to −11.7 eV, and can pull its centre too, which comes out at −3.29 eV, so neither is given as a value.", "The highest energy at which Ba 5p holds most of the states is −11.54 eV, with no empty range between that and the next filled states.", "The remaining notes are on the crystal's structure and ground state.", "Against the structure on which the magnetic orders were first compared, the lowest one's relaxation shifts atoms by up to 0.10 Å.", "Calculated moments can open a gap as narrow as this crystal's in one that is really a metal, as r²SCAN's do in TaSe₂, though a real gap may also be wider."]}, "run_times": {"this_property": ["Our DFT code, r²SCAN+rVV10 single point with density of states, 2 runs (36 atoms, 48 k-points, 245-point k-mesh for the density of states, spin-polarised): 10 to 17 min each on 16 vCPUs (AMD EPYC).", "Of these, the runs added for the analysis of the shells (methods run: r²SCAN+rVV10) used 4.4 vCPU-hours.", "Of these, the runs added for the analysis of the band edges (methods run: r²SCAN+rVV10) used 2.7 vCPU-hours.", "A calculation may also rest on runs that weren't added for it."]}}